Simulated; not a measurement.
{"material": "amorphous SiO₂/largely crystalline HfO₂ with an oxide layer of 75% Mg and 25% Ga", "family": "dipole layers between amorphous silica and largely crystalline hafnia", "design": {"dopant": "Ga", "codopant": "Mg", "share": 75}, "added_cations_1e14_per_cm2": {"Ga": 1.81, "Mg": 5.44}, "method": "Learned potentials made this structure. NEP89 quenched the two films, and PET-MAD relaxed them, and then, with every mass set to 25 u, melted the middle of the stack at 5000 K, held it at 3200 K for 4.5 ps, cooled it to 1400 K in 9 ps and then to 100 K, and relaxed it. r²SCAN at 500 eV (PAW, Γ point, dipole correction) then relaxed it for up to 12 steps, towards 0.12 eV/Å. Atoms tagged 0 stayed where the potentials put them, and those tagged 2 moved as one body. The undoped stacks' and crystalline oxides' values were calculated beforehand in the DFT code, with the same PAW files. A threshold shift is the vacuum step of a blank, which is the same stack with a layer of HfO₂, less this stack's.", "check_against_measurements": "This method missed its check: for six elements, differences between mean shifts were 0.32 V off, where 0.25 was allowed and predicting no change gives 0.44. That supports a large change's direction, and not its size. The other quantities are unchecked. No measured shift was compared for Ga.", "limits": "There is no silicon channel, gate metal or fixed charge, and the layer was put at the interface by hand. The potentials have no explicit long-range electrostatics. PET-MAD's energies favour large dipoles more than r²SCAN's do, so it probably exaggerates differences between layers. The slab's free faces can set its gap. The melt's height is fixed by an assumed volume for each oxide, which the added thickness mostly repeats.", "note": "This is one small glass. Its step scatters from glass to glass by 0.6 to 1.2 V, depending on the layer, so only the mean of many is a prediction. A state's shares are as the DFT code divides it among the atoms, and another division would give other shares.", "zero_of_the_shifts": "The blank only adds HfO₂ to HfO₂, which should shift nothing, yet its vacuum step lies 0.26 ± 0.05 V from that of the stack with no layer, for an unknown cause. So the zero of these shifts is unsure by about that much, and those from the blank were mostly more negative than the measured ones. This layer's mean shift is negative from the blank and positive from the stack with no layer, so the calculation doesn't show which way it moves a threshold.", "threshold_shift_of_all_cells_V": {"mean": -0.257, "standard_error": 0.077, "cells": 128, "mean_from_the_stack_with_no_layer": 0.007}, "r2SCAN": {"vacuum_step_hafnia_less_silica_eV": -0.578, "slab_gap_eV": 3.938, "highest_filled_state_shares": {"O": 0.94, "Si": 0.0, "Hf": 0.06, "Ga": 0.0, "Mg": 0.0}, "lowest_empty_state_shares": {"O": 0.56, "Si": 0.02, "Hf": 0.33, "Ga": 0.06, "Mg": 0.04}, "threshold_shift_V": -1.097, "largest_force_left_eV_per_angstrom": 0.114, "dopants": {"Ga": {"effective_coordination_number": 3.76, "oxygen_bond_angstrom": 1.839, "share_of_its_oxygens_on_Si": 0.25, "share_of_its_oxygens_on_Hf": 0.75}, "Mg": {"effective_coordination_number": 4.16, "oxygen_bond_angstrom": 2.001, "share_of_its_oxygens_on_Si": 0.68, "share_of_its_oxygens_on_Hf": 0.47}}, "Si_O_Si_bridges": 38, "oxygens_on_one_Si": 19, "O_O_bonds": 0}, "structure_from_the_learned_potentials": {"cell_angstrom": [10.5, 10.5, 28.0], "elements": "O O O Si O O O Si Si Si O O O O Si O O O O O O O O O O Si Si O O O Si Si O Si O O Si O O O Si Si Si O Si O O Si O O O O O O O O Si O Si O O Si Si O Si O Si Si O Si O O O Hf O O Hf O O Hf O O O Hf O O Hf Hf Hf O O Hf Hf O O O Hf Hf O O O O O O O Hf O Hf Hf Hf O O O O O O O Hf O O Hf O O Hf O Hf O O O Hf Hf O Hf O O O O O O O O Hf Hf O O O Ga Mg Mg Mg Mg O O Mg O O O O Ga Mg O", "tags": "10011101101011011000001010011010111000100000101001110010001011000011011122122111111212222111221121222212211112121222111122112111111121211222212111111111111111111", "positions_angstrom": [[6.659, 1.228, 11.605], [8.244, 7.063, 5.037], [1.873, 1.411, 6.856], [2.046, 2.798, 11.181], [5.297, 5.631, 11.099], [2.312, 6.322, 10.049], [1.326, 9.439, 7.125], [6.822, 5.697, 10.842], [9.858, 2.689, 9.472], [7.905, 9.722, 8.332], [6.569, 4.514, 14.469], [9.821, 8.393, 6.315], [7.798, 6.583, 11.706], [2.047, 3.748, 12.496], [4.308, 3.884, 6.245], [2.302, 1.207, 11.367], [5.758, 3.102, 9.882], [9.495, 9.501, 8.662], [7.973, 9.884, 5.122], [5.726, 4.216, 5.522], [7.394, 2.097, 5.389], [3.8, 10.243, 7.35], [4.629, 4.996, 16.406], [7.485, 3.846, 7.439], [7.31, 5.715, 9.296], [7.238, 3.66, 5.826], [0.405, 1.994, 6.606], [0.637, 2.842, 10.412], [4.181, 5.174, 13.979], [1.698, 5.361, 7.592], [7.927, 0.518, 10.828], [2.68, 9.256, 7.973], [3.2, 3.657, 10.332], [2.548, 10.113, 11.107], [8.767, 1.689, 10.114], [7.784, 0.582, 7.452], [1.443, 4.853, 6.062], [3.001, 4.612, 5.551], [4.849, 2.96, 12.442], [8.394, 4.509, 5.047], [8.338, 4.94, 8.296], [3.43, 1.327, 7.246], [1.965, 6.646, 8.531], [0.536, 7.417, 8.588], [7.633, 3.706, 13.505], [4.382, 4.26, 7.849], [9.31, 4.196, 9.338], [0.031, 8.687, 7.718], [7.431, 8.528, 7.294], [2.561, 9.758, 9.524], [3.936, 9.806, 11.905], [7.262, 3.825, 11.868], [0.649, 3.451, 5.969], [0.347, 5.81, 5.258], [7.245, 9.97, 9.772], [4.195, 2.248, 6.158], [9.213, 5.822, 5.573], [9.158, 5.789, 7.2], [5.012, 4.224, 15.007], [9.852, 1.128, 5.725], [1.379, 9.138, 11.696], [0.629, 1.199, 15.174], [8.248, 0.815, 5.898], [3.086, 7.684, 7.913], [8.273, 8.459, 5.878], [10.147, 2.132, 8.001], [4.34, 9.409, 13.432], [4.311, 3.334, 9.178], [3.798, 1.894, 8.718], [6.015, 2.723, 11.441], [3.651, 7.943, 13.708], [5.987, 9.365, 13.626], [9.206, 1.091, 20.687], [5.282, 9.928, 21.388], [1.042, 6.931, 18.907], [4.008, 2.785, 22.586], [5.481, 6.249, 21.075], [8.051, 10.15, 15.365], [9.556, 7.848, 20.277], [7.551, 3.686, 18.674], [0.491, 2.552, 19.157], [5.734, 9.475, 19.499], [2.134, 4.706, 17.802], [2.901, 7.811, 22.332], [2.063, 7.561, 16.512], [1.114, 4.461, 20.892], [5.375, 2.715, 21.045], [7.835, 1.049, 22.223], [0.444, 6.458, 20.875], [8.9, 4.74, 13.718], [0.272, 10.3, 14.496], [6.547, 8.796, 15.56], [2.661, 4.464, 22.195], [3.462, 9.766, 22.78], [8.86, 3.874, 20.315], [7.201, 7.054, 19.999], [0.043, 2.66, 21.152], [1.33, 1.376, 17.981], [6.081, 8.197, 21.877], [6.93, 6.036, 22.573], [3.868, 4.368, 20.55], [6.396, 4.434, 20.668], [1.831, 5.528, 15.061], [8.795, 9.57, 22.186], [1.207, 8.406, 21.422], [8.216, 5.385, 15.968], [5.623, 3.048, 18.828], [4.121, 1.108, 16.222], [4.936, 8.032, 18.371], [8.056, 7.67, 21.747], [3.932, 10.416, 14.617], [9.204, 2.718, 22.705], [9.658, 8.05, 13.626], [1.53, 2.794, 22.757], [1.632, 6.22, 22.636], [1.185, 0.802, 21.217], [9.769, 7.488, 16.847], [8.542, 7.643, 18.488], [7.854, 2.222, 14.052], [8.202, 5.624, 17.982], [10.293, 9.899, 20.624], [3.935, 7.838, 20.674], [0.884, 10.01, 18.735], [3.947, 4.25, 18.381], [6.219, 0.106, 22.963], [0.902, 5.96, 16.962], [3.274, 2.15, 17.876], [3.431, 9.252, 18.133], [4.772, 2.665, 15.262], [0.65, 4.436, 13.894], [7.062, 0.128, 18.552], [7.593, 3.621, 16.608], [7.968, 4.362, 22.07], [10.244, 1.44, 16.544], [6.498, 0.987, 20.659], [10.118, 4.828, 15.875], [8.015, 1.811, 18.205], [6.729, 2.801, 22.553], [9.36, 6.094, 22.083], [3.885, 0.989, 20.709], [4.086, 6.077, 22.594], [3.522, 6.718, 15.238], [2.761, 1.185, 22.356], [8.741, 9.669, 18.954], [4.86, 7.814, 16.286], [0.447, 2.475, 14.216], [9.154, 6.554, 12.852], [7.426, 0.346, 13.512], [3.92, 4.664, 12.079], [9.652, 8.87, 15.365], [10.342, 9.628, 12.742], [5.835, 0.214, 16.855], [7.491, 7.12, 15.215], [1.408, 7.169, 11.448], [4.838, 6.089, 18.881], [8.705, 10.359, 12.048], [6.937, 8.476, 17.601], [0.333, 5.878, 12.446], [1.816, 8.493, 18.194], [8.306, 1.784, 16.132], [2.059, 1.103, 15.957]]}, "structure_after_r2SCAN": {"cell_angstrom": [10.5, 10.5, 28.0], "elements": "O O O Si O O O Si Si Si O O O O Si O O O O O O O O O O Si Si O O O Si Si O Si O O Si O O O Si Si Si O Si O O Si O O O O O O O O Si O Si O O Si Si O Si O Si Si O Si O O O Hf O O Hf O O Hf O O O Hf O O Hf Hf Hf O O Hf Hf O O O Hf Hf O O O O O O O Hf O Hf Hf Hf O O O O O O O Hf O O Hf O O Hf O Hf O O O Hf Hf O Hf O O O O O O O O Hf Hf O O O Ga Mg Mg Mg Mg O O Mg O O O O Ga Mg O", "tags": "10011101101011011000001010011010111000100000101001110010001011000011011122122111111212222111221121222212211112121222111122112111111121211222212111111111111111111", "positions_angstrom": [[6.619, 1.333, 11.581], [8.244, 7.063, 5.037], [1.873, 1.411, 6.856], [2.014, 2.878, 11.181], [5.267, 5.726, 11.032], [2.324, 6.351, 10.054], [1.326, 9.439, 7.125], [6.795, 5.784, 10.802], [9.841, 2.704, 9.463], [7.905, 9.722, 8.332], [6.49, 4.724, 14.386], [9.821, 8.393, 6.315], [7.755, 6.72, 11.638], [2.006, 3.872, 12.46], [4.308, 3.884, 6.245], [2.279, 1.289, 11.361], [5.742, 3.152, 9.857], [9.495, 9.501, 8.662], [7.973, 9.884, 5.122], [5.726, 4.216, 5.522], [7.394, 2.097, 5.389], [3.8, 10.243, 7.35], [4.551, 5.227, 16.328], [7.485, 3.846, 7.439], [7.311, 5.744, 9.264], [7.238, 3.66, 5.826], [0.405, 1.994, 6.606], [0.604, 2.861, 10.416], [4.098, 5.375, 13.898], [1.698, 5.361, 7.592], [7.87, 0.586, 10.814], [2.68, 9.256, 7.973], [3.162, 3.697, 10.292], [2.524, 10.204, 11.073], [8.721, 1.733, 10.081], [7.784, 0.582, 7.452], [1.443, 4.853, 6.062], [3.001, 4.612, 5.551], [4.822, 3.104, 12.409], [8.394, 4.509, 5.047], [8.338, 4.94, 8.296], [3.43, 1.327, 7.246], [1.965, 6.646, 8.531], [0.536, 7.417, 8.588], [7.568, 3.888, 13.473], [4.382, 4.26, 7.849], [9.317, 4.216, 9.329], [0.031, 8.687, 7.718], [7.431, 8.528, 7.294], [2.518, 9.805, 9.5], [3.937, 9.911, 11.81], [7.231, 3.96, 11.819], [0.649, 3.451, 5.969], [0.347, 5.81, 5.258], [7.229, 10.006, 9.761], [4.195, 2.248, 6.158], [9.213, 5.822, 5.573], [9.158, 5.789, 7.2], [4.936, 4.442, 14.935], [9.852, 1.128, 5.725], [1.356, 9.243, 11.68], [0.52, 1.392, 15.119], [8.248, 0.815, 5.898], [3.086, 7.684, 7.913], [8.273, 8.459, 5.878], [10.147, 2.132, 8.001], [4.283, 9.583, 13.37], [4.29, 3.342, 9.173], [3.798, 1.894, 8.718], [5.993, 2.834, 11.426], [3.577, 8.125, 13.644], [5.92, 9.544, 13.585], [9.083, 1.337, 20.622], [5.16, 10.174, 21.322], [0.916, 7.155, 18.832], [3.886, 3.031, 22.52], [5.359, 6.494, 21.01], [7.957, 10.334, 15.346], [9.435, 8.094, 20.214], [7.435, 3.929, 18.613], [0.431, 2.767, 19.095], [5.592, 9.732, 19.426], [2.038, 4.932, 17.749], [2.779, 8.056, 22.266], [1.957, 7.773, 16.434], [0.991, 4.707, 20.827], [5.253, 2.961, 20.98], [7.713, 1.294, 22.158], [0.322, 6.703, 20.81], [8.839, 4.912, 13.666], [0.149, 10.486, 14.462], [6.45, 8.986, 15.52], [2.539, 4.71, 22.129], [3.34, 10.011, 22.715], [8.742, 4.108, 20.245], [7.068, 7.305, 19.929], [-0.079, 2.905, 21.087], [1.245, 1.595, 17.915], [5.959, 8.442, 21.812], [6.808, 6.282, 22.507], [3.746, 4.614, 20.484], [6.274, 4.68, 20.603], [1.757, 5.711, 15.008], [8.673, 9.815, 22.12], [1.085, 8.652, 21.357], [8.149, 5.618, 15.932], [5.51, 3.291, 18.762], [4.013, 1.327, 16.127], [4.795, 8.293, 18.31], [7.934, 7.916, 21.681], [3.841, 10.641, 14.497], [9.082, 2.964, 22.639], [9.626, 8.177, 13.6], [1.408, 3.04, 22.692], [1.51, 6.465, 22.571], [1.063, 1.048, 21.151], [9.629, 7.65, 16.787], [8.405, 7.881, 18.444], [7.776, 2.406, 14.017], [8.074, 5.85, 17.94], [10.171, 10.144, 20.558], [3.813, 8.084, 20.608], [0.746, 10.232, 18.672], [3.852, 4.495, 18.316], [6.097, 0.351, 22.898], [0.812, 6.168, 16.894], [3.18, 2.382, 17.77], [3.283, 9.503, 18.04], [4.694, 2.886, 15.195], [0.588, 4.604, 13.851], [6.931, 0.379, 18.492], [7.506, 3.857, 16.542], [7.845, 4.608, 22.005], [10.145, 1.672, 16.486], [6.376, 1.233, 20.593], [10.04, 5.022, 15.816], [7.897, 2.051, 18.149], [6.607, 3.046, 22.488], [9.238, 6.34, 22.017], [3.763, 1.235, 20.644], [3.964, 6.322, 22.529], [3.433, 6.917, 15.187], [2.639, 1.43, 22.29], [8.596, 9.908, 18.903], [4.736, 8.049, 16.231], [0.344, 2.648, 14.131], [9.113, 6.705, 12.789], [7.383, 0.512, 13.499], [3.871, 4.795, 12.017], [9.548, 9.042, 15.323], [10.313, 9.752, 12.721], [5.718, 0.449, 16.788], [7.38, 7.319, 15.155], [1.43, 7.275, 11.431], [4.709, 6.345, 18.804], [8.653, 10.454, 12.043], [6.808, 8.704, 17.555], [0.294, 6.015, 12.386], [1.675, 8.722, 18.112], [8.207, 2.007, 16.099], [1.958, 1.302, 15.873]]}, "run_times": ["melt and quench of 2 cells with the learned potential PET-MAD, 64 runs (161 atoms): 2,047 to 5,762 s each on 4 vCPUs (AMD EPYC, Intel Xeon).", "r²SCAN relaxation, 128 runs (161 atoms): 95 to 1,109 s each on 16 vCPUs (AMD EPYC, Intel Xeon).", "HSE06 single point, 4 runs (161 atoms): 437 to 727 s each on 16 vCPUs (AMD EPYC, Intel Xeon)."]}